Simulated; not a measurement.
{"formula": "BAs", "space_group": "F-43m", "property": "a dopant's or impurity's charge states, levels and formation energy", "of": {"defect": "Sn on As's site"}, "series": ["Guests on As's site in BAs (F-43m)", "Sn on As's site in different crystals"], "results": {"r²SCAN": {"method": {"name": "r²SCAN supercell at one k-point, searched from several starting structures in PBEsol, corrected for its size, and set against HSE06's band edges, with the energies of the states that are stable or nearly so from a larger supercell of 128 atoms at four k-points", "program": "VASP 6.6.1 for the supercells and the alignment of the band edges, and our DFT code for the host's permittivities, gap in HSE06 and competing phases, with our own scripts for the search, the relaxations and the size correction", "known_error": "As it's run here, 23 levels of single acceptors were 0.20 eV from measured ones on average, or 48% of their mean depth, and mostly too deep. It gave no value for 1 more, which may be the harder ones. The tests of the method as it's run here weren't blind: the calculation, and our rules for which values count, were refined after results on those cases had been seen, though nothing was fitted to them. With earlier builds and no larger supercell, a blind test missed our pass mark on 15 acceptors, whose depths were 0.20 eV from measured ones on average (75% of the mean depth), and mostly too large. Formation energies were checked only for 8 interstitial 3d metals in Si, and were 0.43 eV (16%) from measured ones on average, and mostly too low.", "formation_energies": "They are VASP's, all lowered by 0.04 eV, which is our DFT code's difference from it on single points at a charge of −1, each with its own elements. That is because VASP's PAW files here are lighter."}, "values": {"host_band_gap_in_HSE06_eV": 1.83, "stable_charges": [0, -1], "transition_levels": [{"charges": "0/-1", "above_valence_band_eV": 0.23, "below_conduction_band_eV": 1.59}], "formation_energy_with_fermi_level_at_valence_band_top_eV": {"0": 2.88, "-1": 3.12}, "formation_energy_with_fermi_level_in_mid_gap_eV": 2.21, "growth_for_these_energies": {"favours_the_defect": "most", "chemical_potentials_from_elements_at_0_K_eV": {"Sn": -0.16, "As": 0.0}, "in_equilibrium_with": ["the phases into which the crystal would decompose, in its place", "elemental As", "solid SnAs₂ (structure by analogy)"]}, "unpaired_electrons": {"0": 1, "-1": 0}}, "bader_charges": {"method": "Bader's partition of r²SCAN's density in our DFT code, on VASP's structures and spins, in units of e. They are usually much smaller than formal charges.", "by_the_cell's_charge": {"0": {"guest": 0.75, "atom_that_it_replaces": -0.21, "nearest_neighbours": [{"element": "B", "count": 4, "mean_charge": -0.01, "in_the_perfect_crystal": 0.21}]}, "−1": {"guest": 0.73, "atom_that_it_replaces": -0.21, "nearest_neighbours": [{"element": "B", "count": 4, "mean_charge": -0.01, "in_the_perfect_crystal": 0.21}]}}}, "second_code": {"method": "Our DFT code repeated the stable states in r²SCAN as single points on VASP's structures and spins, with its own PAW files and its own energies of the elements. It then searched each for a lower electronic state, with the spin free and the atoms held. The structures, the band edges, any change in a larger supercell and any hydrogen-like estimate are taken from the first calculation, so those aren't checked.", "levels_above_valence_band": {"(0/−1)": {"VASP_eV": 0.23, "dft_eV": 0.22, "difference_as_percent_of_the_gap": -0.7}}, "formation_energy_from_the_elements_in_mid_gap": {"VASP_eV": 2.09, "dft_eV": 2.05}, "search_by_charge": {"0": "It found no state more than 0.05 eV lower.", "−1": "It found no state more than 0.05 eV lower."}}}, "HSE06": {"method": {"name": "HSE06 supercell at one k-point, with the atoms relaxed from where r²SCAN left them after a search in PBEsol, and corrected for its size, with r²SCAN's changes of energy in a larger supercell of 128 atoms at four k-points", "program": "Our DFT code, after the semilocal runs in VASP 6.6.1, with our own scripts for the search, the relaxations and the size correction", "known_error": "As it's run here, 22 levels of single acceptors were 0.12 eV from measured ones on average, or 29% of their mean depth. It gave no value for 2 more, which may be the harder ones. The tests of the method as it's run here weren't blind: the calculation, and our rules for which values count, were refined after results on those cases had been seen, though nothing was fitted to them."}, "values": {"host_band_gap_eV": 1.83, "stable_charges": [0, -1], "further_charges_may_be_stable": true, "transition_levels": [{"charges": "0/-1", "above_valence_band_eV": 0.32, "below_conduction_band_eV": 1.51, "doubt": "Its hole may be widely spread, which in so small a cell makes it too deep"}]}}, "DD-RSH-CAM": {"method": {"name": "DD-RSH-CAM supercell at one k-point, with the atoms relaxed from where r²SCAN left them after a search in PBEsol, and corrected for its size, with r²SCAN's changes of energy in a larger supercell of 128 atoms at four k-points", "program": "Our DFT code, after the semilocal runs in VASP 6.6.1, with our own scripts for the search, the relaxations and the size correction", "known_error": "As it's run here, 20 levels of single acceptors were 0.53 eV from measured ones on average, or 122% of their mean depth, and mostly too deep. We count that as a miss. It gave no value for 4 more, which may be the harder ones. The tests of the method as it's run here weren't blind: the calculation, and our rules for which values count, were refined after results on those cases had been seen, though nothing was fitted to them."}, "values": {"stable_charges": null, "transition_levels": null}}}, "formation_energy_from_the_elements_in_mid_gap": {"about": "The guest comes from its element at 0 K, and any atom that it replaces returns to its own, so no compound limits their chemical potentials. The Fermi level is in the middle of HSE06's gap, and each method has its own lowest charge there. The elements have r²SCAN's structures and magnetic orders in each method, but for weak moments and moves worth under 0.05 eV, and any change that r²SCAN found in a larger supercell is added in each. Unless it's noted otherwise, the r²SCAN and rev-vdW-DF2 values are VASP's, shifted by our DFT code's difference from it on single points in r²SCAN. The HSE06 value comes from the same code and supercells as its levels, with no dispersion forces. The rev-vdW-DF2 value comes from single points in VASP on r²SCAN's structures and spins, at each charge within 0.5 eV of the lowest in r²SCAN. HSE06's and rev-vdW-DF2's formation energies haven't been checked against measurements.", "r²SCAN": {"program": "VASP, shifted towards our DFT code", "charge": -1, "energy_eV": 2.05}, "HSE06": {"program": "our DFT code", "charge": -1, "energy_eV": 2.03, "by_charge_with_fermi_level_at_valence_band_top_eV": {"0": 2.62, "−1": 2.95}}, "rev-vdW-DF2": {"program": "VASP, shifted towards our DFT code", "charge": -1, "energy_eV": 1.92}, "agreement": {"on_the_sign": "they agree", "spread_eV": 0.13, "spread_as_percent_of_the_mean_size": 6}}, "explaining_quantities": {"about": "These are for the first supercell, and the charges that came out stable, except those whose energy is only an estimate. Each functional relaxes from the last one's structure, and stops once it's predicted to gain under 8 meV more (16 in r²SCAN, after its first step), so distances may be a few hundredths of an Å off its own minimum, or still the last one's. One k-point can split bonds that should be equal, by as much as 6% for a soft centre in a narrow gap, and so a splitting of that size doesn't show a real distortion. A guest's move off its site may be false too. Orbitals are Kohn–Sham ones at the supercell's one k-point, which misses the band edges, and count from that functional's own valence-band top with no correction for the cell's charge, so they aren't transition levels. The nearest atoms needn't all be bonded.", "host_band_edges_on_r²SCAN's_structure_with_the_mean_potentials_aligned": {"r²SCAN": {"valence_band_top_eV": 0.0, "conduction_band_bottom_eV": 1.37}, "HSE06": {"valence_band_top_eV": -0.3, "conduction_band_bottom_eV": 1.52}}, "host_static_permittivity_in_r²SCAN_principal_values": [9.4, 9.4, 9.4], "r²SCAN": {"moments_and_shares": "within VASP's atomic spheres", "nearest_atoms_of_the_replaced_atom_Å": {"B": [2.07, 2.07, 2.08, 2.08]}, "by_charge": {"0": {"no_atom_moved_in_this_functional": true, "nearest_atoms_Å": {"B": [2.18, 2.19, 2.23, 2.23]}, "guest_off_its_site_Å": 0.02, "largest_move_of_a_host_atom_Å": 0.15, "the_cell's_moment_μB": 1, "moment_on_the_guest_μB": 0.09, "highest_filled_orbital": {"eV": -0.04, "percent_on_the_guest": 9}, "lowest_empty_orbital": {"eV": 0.21, "percent_on_the_guest": 13}}, "-1": {"no_atom_moved_in_this_functional": true, "nearest_atoms_Å": {"B": [2.19, 2.19, 2.2, 2.2]}, "guest_off_its_site_Å": 0.0, "largest_move_of_a_host_atom_Å": 0.12, "the_cell's_moment_μB": 0, "highest_filled_orbital": {"eV": 0.04, "percent_on_the_guest": 13}, "lowest_empty_orbital": {"eV": 1.96, "percent_on_the_guest": 1}}}}, "HSE06": {"moments_and_shares": "Hirshfeld's and Voronoi's, in our DFT code", "nearest_atoms_of_the_replaced_atom_Å": {"B": [2.07, 2.07, 2.08, 2.08]}, "by_charge": {"+1": {"is_settled": false, "nearest_atoms_Å": {"B": [2.17, 2.17, 2.27, 2.27]}, "guest_off_its_site_Å": 0.05, "largest_move_of_a_host_atom_Å": 0.18, "the_cell's_moment_μB": 0, "highest_filled_orbital": {"eV": -0.71, "percent_on_the_guest": 13}, "lowest_empty_orbital": {"eV": 0.45, "percent_on_the_guest": 7}}, "0": {"nearest_atoms_Å": {"B": [2.18, 2.18, 2.24, 2.24]}, "guest_off_its_site_Å": 0.03, "largest_move_of_a_host_atom_Å": 0.15, "the_cell's_moment_μB": 1, "moment_on_the_guest_μB": 0.12, "highest_filled_orbital": {"eV": -0.11, "percent_on_the_guest": 5}, "lowest_empty_orbital": {"eV": 0.5, "percent_on_the_guest": 9}}, "-1": {"no_atom_moved_in_this_functional": true, "nearest_atoms_Å": {"B": [2.19, 2.19, 2.2, 2.2]}, "guest_off_its_site_Å": 0.0, "largest_move_of_a_host_atom_Å": 0.12, "the_cell's_moment_μB": 0, "highest_filled_orbital": {"eV": -0.05, "percent_on_the_guest": 7}, "lowest_empty_orbital": {"eV": 2.43, "percent_on_the_guest": 1}}}}, "DD-RSH-CAM": {"moments_and_shares": "Hirshfeld's and Voronoi's, in our DFT code", "nearest_atoms_of_the_replaced_atom_Å": {"B": [2.07, 2.07, 2.08, 2.08]}, "by_charge": {"+1": {"is_settled": false, "nearest_atoms_Å": {"B": [2.17, 2.17, 2.27, 2.27]}, "guest_off_its_site_Å": 0.04, "largest_move_of_a_host_atom_Å": 0.18, "the_cell's_moment_μB": 0, "highest_filled_orbital": {"eV": -0.69, "percent_on_the_guest": 13}, "lowest_empty_orbital": {"eV": 0.58, "percent_on_the_guest": 7}}, "0": {"is_settled": false, "nearest_atoms_Å": {"B": [2.18, 2.18, 2.24, 2.24]}, "guest_off_its_site_Å": 0.03, "largest_move_of_a_host_atom_Å": 0.16, "the_cell's_moment_μB": 1, "moment_on_the_guest_μB": 0.12, "highest_filled_orbital": {"eV": -0.09, "percent_on_the_guest": 5}, "lowest_empty_orbital": {"eV": 0.63, "percent_on_the_guest": 9}}, "-1": {"is_settled": false, "no_atom_moved_in_this_functional": true, "nearest_atoms_Å": {"B": [2.19, 2.19, 2.2, 2.2]}, "guest_off_its_site_Å": 0.0, "largest_move_of_a_host_atom_Å": 0.12, "the_cell's_moment_μB": 0, "highest_filled_orbital": {"eV": -0.04, "percent_on_the_guest": 7}, "lowest_empty_orbital": {"eV": 2.38, "percent_on_the_guest": 1}}}}}, "structure": {"host": {"relaxed_in": "r²SCAN", "relaxed_by": "our DFT code", "cell": {"a": 4.784}, "sites": [["B", "4a", 0, 0, 0], ["As", "4c", 0.25, 0.25, 0.25]], "starting_structure": "a measured one from the Crystallography Open Database"}, "defect_in_r²SCAN": {"supercell_vectors_Å": [[-7.177, 0.0, 7.177], [0.0, 7.177, 7.177], [-7.177, 7.177, 0.0]], "the_16_nearest_atoms_from_the_guest_by_charge_Å": {"0": [["B", -1.27, 1.27, 1.24], ["B", 1.27, -1.27, 1.24], ["B", -1.27, -1.27, -1.32], ["B", 1.27, 1.27, -1.32], ["As", -2.4, 0.02, 2.39], ["As", -0.01, 2.4, 2.39], ["As", 0.02, -2.4, 2.39], ["As", -2.39, -2.39, -0.01], ["As", 2.4, -0.01, 2.39], ["As", 2.4, 2.4, -0.01], ["As", -2.4, 2.4, 0.0], ["As", 2.4, -2.4, 0.0], ["As", 0.0, -2.4, -2.42], ["As", -2.4, 0.0, -2.42], ["As", 0.01, 2.41, -2.42], ["As", 2.41, 0.01, -2.42]], "-1": [["B", -1.27, -1.27, -1.26], ["B", 1.27, 1.27, -1.26], ["B", -1.27, 1.27, 1.27], ["B", 1.27, -1.27, 1.27], ["As", -2.4, 2.4, 0.02], ["As", 2.4, -2.4, 0.02], ["As", -2.4, -0.02, -2.4], ["As", 0.02, -2.4, 2.4], ["As", 0.02, 2.4, -2.4], ["As", -0.02, -2.4, -2.4], ["As", 2.4, 0.02, -2.4], ["As", -0.02, 2.4, 2.4], ["As", -2.4, 0.02, 2.4], ["As", 2.4, -0.02, 2.4], ["As", -2.4, -2.4, -0.02], ["As", 2.4, 2.41, -0.02]]}}}, "notes": {"on all the methods": ["Charges from +1 to −1 were calculated, in a supercell of 54 atoms whose images lie 10.1 Å apart. There, at one mean-value k-point, away from Γ, VASP relaxed 21 defect structures with PBEsol, and then, with r²SCAN, the best at each charge that the defect held. A relaxation stops, often at its first step in the second functional, once it is predicted to gain under 4 meV more in the first or 8 meV in the second (16 after its first step), and that gain is counted. One that runs out of steps may have up to 50 meV left. The size correction (after Kumagai and Oba) uses a static permittivity of 9.4. Of the structures in PBEsol, 12 began from random distortions, at charges of +1, 0 and −1. Where PBEsol left other forms near the best there, the lowest few were relaxed in r²SCAN too. That stage found no clearly lower state that is counted.", "Every value leaves out spin–orbit coupling, which in r²SCAN narrows the host's gap by 0.07 eV (5%).", "The host was relaxed with its symmetry kept. On a coarser k-mesh that both codes took, VASP's gap with the supercell's PAW files differs from our DFT code's in HSE06 by +0.004 eV (+0.2%), and in DD-RSH-CAM by +0.047 eV (+2.6%). The conduction-band bottom is set by our DFT code's gap, so depths below it from VASP's cells would change by as much against VASP's own.", "DD-RSH-CAM's share of exact exchange comes from the electronic permittivity in r²SCAN, and wasn't made self-consistent. Fitted to the screening in the random-phase approximation on r²SCAN's bands, its inverse range is 1.37 Å⁻¹.", "The search can still miss a lower structure. In 91 settled defects of a random sample, twelve further random starting structures at each charge that they held lowered the least energy at some Fermi level by over 0.1 eV in 11, in r²SCAN's first supercell. The median of those falls was 0.4 eV (17% of the gap), and the largest 1.9 eV. Counting unstable charges too, 27 of 424 states fell by over 0.1 eV. This record's values include no such further random structures.", "To scale any error here, 0.1 eV is 5.5% of this crystal's gap in HSE06. The tests and other runs of ours that the methods' notes cite mostly used earlier builds of the programs."], "on r²SCAN": ["Aligned by the mean electrostatic potential, HSE06's valence-band top lies 0.30 eV below r²SCAN's, and its conduction-band bottom 0.15 eV above r²SCAN's, whose gap is 1.37 eV with the supercell's settings. Unless it is said below, a deep level stays put while those edges move, so its depth changes by that edge's shift.", "With r²SCAN, VASP also relaxed the states that are stable or nearly so in a larger supercell, of 128 atoms whose images lie 13.5 Å apart, and corrected them likewise. That changed their energies by −0.07 eV at +1, −0.03 eV at 0 and −0.07 eV at −1. In that cell they and the perfect crystal were last relaxed with four k-points in place of one, which by itself changed their energies by up to 0.01 eV, except that a state with a trapped or a widely spread carrier kept one, and takes that change from a state without it. The results include those changes, while the structures and the relaxation that follows a capture are the first cell's. Any other charge takes the change of the nearest one that was repeated. Counting from the valence-band top, the first cell alone gave (0/−1) at 0.27 eV.", "At a charge of 0 the hole has a wide orbital made of the band's own states, so that hole's energy is counted from the valence-band top, and moves with it from r²SCAN to HSE06.", "At a charge of −1, it has 4 B at 2.19 Å, where As had 4 B at 2.07 Å. At a charge of 0, with one unpaired electron and 40% of the atoms' spin on one Sn and three B, it has 4 B at 2.18 to 2.23 Å, where As had 4 B at 2.07 Å.", "These energies put the crystal 23 meV per atom above its competing phases of other formulas, which is within the functional's error, so it is taken as level with them, which narrows the chemical potentials' range or fixes them.", "The following capture's numbers are only for information, and aren't settled, since a carrier has a wide orbital, which so small a cell confines. At a charge of 0 the defect can capture an electron from the conduction-band bottom, which frees 1.59 eV. The atoms then move, by 0.5 amu^½ Å in mass-weighted distance, and give 0.09 eV to phonons, so the emission peaks at 1.50 eV. By the forces that set off that motion, the phonons' mean energy is 77 meV, and so the Huang–Rhys factor is 1.2. That makes the band 0.20 eV wide at half its height in the cold, and 0.21 eV at 300 K. The two states' parabolas cross 6.2 eV up, which is the classical barrier to capture without light. Any error in HSE06's gap passes into these energies.", "With the Fermi level at the valence-band top, the formation energy is 2.93 eV at a charge of +1. By these runs that charge is never stable, and in a larger cell the defect may not keep it.", "The chemical potentials rest on energies at 0 K in r²SCAN, by our DFT code, of the elements, the host and any competing phases, each relaxed within its symmetry and searched for lower magnetic states in small cells. Those phases were picked from lists of known and predicted crystals by earlier calculations and learned potentials' estimates, so one may have been missed. Unmeasured cells that seem to be only the host with a little of the guest weren't counted.", "The potentials depend on a compound of which our lists have no measured structure. If it isn't really so stable, the defect would usually cost less.", "Only the nearest neighbours are listed, so longer bonds may be left out."], "on HSE06": ["Our DFT code then relaxed the perfect cell and three of the defect's structures in HSE06, on the same lattice. The perfect cell's atoms hardly moved. The valence-band top is the perfect cell's highest level, moved by HSE06's step from its k-point to the true top, and the gap of 1.8 eV is HSE06's by our DFT code.", "A carrier is widely spread in the hybrid. In so small a cell such a hole's exchange with itself and the size correction tend to make its level too deep, and it may really be shallow. The levels beside a charge of +1 aren't settled.", "A charge of +1 isn't counted, since its last carriers are probably the band's own, which only so small a cell holds near the defect.", "At each structure's end our DFT code searched for a lower electronic state, with the net spin free. The atoms were held in that search, so it can miss a state that is lower only once they have moved. For the states that count it found none more than 0.03 eV lower.", "With r²SCAN, VASP also relaxed the states that are stable or nearly so in a larger supercell, of 128 atoms whose images lie 13.5 Å apart, and corrected them likewise. That changed their energies by −0.07 eV at +1, −0.03 eV at 0 and −0.07 eV at −1. In that cell they and the perfect crystal were last relaxed with four k-points in place of one, which by itself changed their energies by up to 0.01 eV, except that a state with a trapped or a widely spread carrier kept one, and takes that change from a state without it. HSE06 wasn't run in that cell, and its energies at those charges are given the same changes. Any other charge takes the change of the nearest one that was repeated.", "As the Fermi level rises through the gap, the defect's charge seems to go from +1 to 0, then −1. (+1/0) isn't settled, and came out 0.05 eV above the valence-band top and 1.78 eV below the conduction-band bottom. (0/−1) lies 0.32 eV above the valence-band top and 1.51 eV below the conduction-band bottom.", "Counting from the valence-band top, the study from r²SCAN's energies, in the same gap, has (0/−1) at 0.23 eV.", "At a charge of −1, it has 4 B at 2.19 Å, where As had 4 B at 2.07 Å. At a charge of 0, with one unpaired electron and 51% of the atoms' spin on one Sn, three B and two As, it has 4 B at 2.18 to 2.24 Å, where As had 4 B at 2.07 Å. At a charge of +1, it has 4 B at 2.17 to 2.27 Å, where As had 4 B at 2.07 Å.", "The defect's own relaxation in HSE06 gained 0.01 eV at +1, 0.01 eV at 0 and 0.00 eV at −1. At a charge of +1 and 0 a carrier has a wide orbital, which in so small a cell gains up to 0.18 eV too much by exchange with itself, so it may be bound that much less.", "The following capture's numbers are only for information, and aren't settled, since a carrier has a wide orbital, which so small a cell confines. At a charge of 0 the defect can capture an electron from the conduction-band bottom, which frees 1.51 eV. The atoms then move, by 0.6 amu^½ Å in mass-weighted distance, and give 0.13 eV to phonons, so the emission peaks at 1.37 eV. By the forces that set off that motion, the phonons' mean energy is 76 meV, and so the Huang–Rhys factor is 1.8. That makes the band 0.24 eV wide at half its height in the cold, and 0.25 eV at 300 K. The two states' parabolas cross 3.5 eV up, which is the classical barrier to capture without light. Any error in HSE06's gap passes into these energies.", "Only the nearest neighbours are listed, so longer bonds may be left out."], "on DD-RSH-CAM": ["Our DFT code then relaxed the perfect cell and three of the defect's structures in DD-RSH-CAM, on the same lattice. The perfect cell's atoms hardly moved. The valence-band top is the perfect cell's highest level, moved by DD-RSH-CAM's step from its k-point to the true top, and the gap of 1.8 eV is DD-RSH-CAM's by our DFT code. DD-RSH-CAM's share of exact exchange falls from 100% at short range to 11% at long range, which is the inverse of the crystal's electronic permittivity, and is half way between at 0.3 Å.", "At each structure's end our DFT code searched for a lower electronic state, with the net spin free. The atoms were held in that search, so it can miss a state that is lower only once they have moved. For the states that count it found none more than 0.03 eV lower.", "With r²SCAN, VASP also relaxed the states that are stable or nearly so in a larger supercell, of 128 atoms whose images lie 13.5 Å apart, and corrected them likewise. That changed their energies by −0.07 eV at +1, −0.03 eV at 0 and −0.07 eV at −1. In that cell they and the perfect crystal were last relaxed with four k-points in place of one, which by itself changed their energies by up to 0.01 eV, except that a state with a trapped or a widely spread carrier kept one, and takes that change from a state without it. DD-RSH-CAM wasn't run in that cell, and its energies at those charges are given the same changes. Any other charge takes the change of the nearest one that was repeated.", "Its levels in DD-RSH-CAM aren't settled, since at a charge of +1 and 0 a carrier has a wide orbital, which in so small a cell gains up to 0.2 eV too much by exchange with itself.", "Counting from the valence-band top, the study from r²SCAN's energies, in HSE06's gap of 1.8 eV, has (0/−1) at 0.23 eV. That puts (0/−1) 1.59 eV below HSE06's conduction-band bottom.", "These further numbers aren't settled. By DD-RSH-CAM's own states, at +1, 0 and −1, (+1/0) lies 0.13 eV above the valence-band top, and (0/−1) lies 0.40 eV above the valence-band top. The energy of so spread a hole depends on the cell. At its one k-point, the perfect crystal's highest filled level lies 0.37 eV below the valence-band top, and the hole gains up to 0.22 eV by exchange with itself."]}, "run_times": ["HSE06 single point, with a search for lower states, in our DFT code, 2 runs (54 atoms): 47 to 76 s each on 8 vCPUs (AMD EPYC).", "HSE06 relaxation, with a search for lower states, in our DFT code, 4 runs (54 atoms): 43 to 323 s each on 8 vCPUs (AMD EPYC, Intel Xeon).", "HSE06 band edges of the host in our DFT code (2 atoms): 4 s on 16 vCPUs (AMD EPYC).", "DD-RSH-CAM single point, with a search for lower states, in our DFT code (54 atoms): 85 s on 8 vCPUs (AMD EPYC).", "DD-RSH-CAM relaxation, with a search for lower states, in our DFT code, 4 runs (54 atoms): 68 to 438 s each on 8 vCPUs (AMD EPYC, Intel Xeon).", "DD-RSH-CAM band edges of the host in our DFT code (2 atoms): 4 s on 16 vCPUs (AMD EPYC).", "HSE06 single point of a reference in our DFT code, 2 runs (2 atoms): 12 to 28 s each on 8 vCPUs (AMD EPYC).", "r²SCAN single point, with a search for lower states, in our DFT code, 3 runs (54 atoms): 43 to 217 s each on 8 vCPUs (Intel Xeon).", "r²SCAN single point of a reference in our DFT code, 2 runs (2 atoms): 3 to 5 s each on 8 vCPUs (AMD EPYC)."]}